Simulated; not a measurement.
{"formula": "Ni8PdS8", "space_group": "Fm-3m", "property": "magnetic ground state among collinear orders", "method": {"name": "r²SCAN", "program": "dft", "known_error": "On metals of V to Ni other than oxides and halides in our tests, it told rightly whether a magnet has a net moment or is an antiferromagnet in 82 of 96, made strong magnets' net moments 14% too large on average, and gave moments to 13 of 22 that have no magnetic order. Its competing phases and elements may have used any of our builds. Put on one zero, their energies agreed within 0.13 meV per atom in nine of ten, but about one magnetic run in fifty ended in another state."}, "notes": ["This is the lowest state found from seven collinear starts."], "structure": {"cell": {"a": 10.12}, "sites": [["Ni", "32f", 0.3719, 0.3719, 0.3719], ["Pd", "4a", 0, 0, 0], ["S", "8c", 0.25, 0.25, 0.25], ["S", "24e", 0.2515, 0, 0]], "relaxed_in": "r²SCAN", "starting_structure": "a calculated one from the Open Quantum Materials Database"}, "values": {"magnetic_order": "none", "kind_of_order_is_decided_in_this_method": true, "net_moment_μB_per_formula_unit": 0.0}, "ground_state": {"method": "r²SCAN", "program": "dft", "energy_above_hull_meV_per_atom": 23}}